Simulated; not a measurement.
{"formula": "CsSr2PuCl8", "space_group": "Pmmm", "property": "refractive index and optical absorption", "method": {"name": "r²SCAN+rVV10 by independent particles, moved to HSE06's gap, without excitons, local fields, phonons or spin–orbit coupling", "program": "dft", "known_error": "We have no test on magnets, and in our tests on 54 other crystals with direct gaps over 1.2 eV, it missed the refractive index measured below the gap by 3% on average."}, "notes": ["Spin–orbit coupling, which is left out, splits a partly filled f shell, and may change the gap and this spectrum markedly.", "The onsets share the error of HSE06's gap. We have no test on such magnets, and in our tests on four magnetic dioxides of actinides HSE06 missed the measured gap by 0.3 eV on average.", "Coordinates of k are in the reciprocal axes of the conventional cell.", "The remaining notes are on the crystal's structure and ground state.", "A partly filled 5f shell has several states in r²SCAN, and a calculation can end in one that is up to 0.1 eV per atom above the lowest, with another gap and another ranking of the magnetic orders.", "r²SCAN puts the filled 5f levels of plutonium too high and the empty ones too low, so the real gap may be much wider than r²SCAN's, as it was by 1.5 to 2 eV in our tests of three dioxides.", "r²SCAN+rVV10 can choose the wrong magnetic order, or give one to a crystal that really has none."], "caution": "Some of these results are doubtful; see the notes after them.", "structure": {"cell": {"a": 5.117, "b": 7.156, "c": 9.707}, "sites": [["Cs", "1a", 0, 0, 0], ["Sr", "2t", 0.5, 0.5, 0.2479], ["Pu", "1c", 0, 0, 0.5], ["Cl", "2o", 0.5, 0.2751, 0], ["Cl", "2p", 0.5, 0.2232, 0.5], ["Cl", "4u", 0, 0.262, 0.2872]], "relaxed_in": "r²SCAN+rVV10", "starting_structure": "a calculated one from the Alexandria database"}, "values": {"refractive_index_at_long_wavelengths": 1.67, "electronic_permittivity": 2.8, "refractive_index_at_589_nm": 1.69, "refractive_index_at_589_nm_by_polarisation": {"along a": 1.68, "along b": 1.7, "along c": 1.69}, "birefringence_at_long_wavelengths": 0.018, "birefringence_at_589_nm": 0.019, "abbe_number": 55, "onset_of_direct_absorption_at_1_per_μm_eV": 5.55, "onset_above_band_gap_eV": 2.05, "onset_of_direct_absorption_at_10_per_μm_eV": 6.0, "direct_absorption_at_589_nm_per_μm": 0, "efficiency_of_an_ideal_solar_cell_0.5_μm_thick_by_direct_absorption_percent": 0.0}, "ground_state": {"method": "r²SCAN+rVV10", "program": "dft", "energy_above_hull_meV_per_atom": 70, "magnetic_order": "ferromagnetic", "kind_of_order_is_decided_in_this_method": false}, "notes_on_the_results": {"notes": ["Every transition is moved up by 2.55 eV, which makes the least direct gap 3.52 eV, as in HSE06. That is also its band gap, to within 0.02 eV.", "The transition across r²SCAN+rVV10's least direct gap, at the zone-boundary point k = (0, 0, 0.5), is forbidden or nearly so: its Kane energy 2|p|²/m is under 0.01 eV. No transition at that point up to 3.0 eV higher has a mean Kane energy of 1 eV.", "Direct absorption that is under 1 per μm, but can still matter in a thick piece, begins at the least direct gap of 3.52 eV.", "Some polarisation reaches 1 per μm at 5.43 eV, and at 5.59 eV all of them do, a spread of 0.16 eV. By axis, it is first reached at 5.46 eV along a, 5.54 eV along b and 5.43 eV along c. In between, the strongest absorption falls back to 0.91 per μm, at 5.53 eV.", "Up to 11 eV, the mean ε₂, smoothed by 0.1 eV, has peaks of 0.52 at 6.4 eV and 0.51 at 7.1 eV.", "The shift exceeds the gap that it corrects, so the strength of the absorption near the edge is uncertain. Where that absorption is strong, the index is uncertain too, even at long wavelengths. In a magnet one shift for all transitions is crude, and those within an ion's own shell, which colour many such crystals, are missing. With Pu, spin–orbit coupling could lower the edge by anything from almost nothing to about 1.2 eV, and no value from this spectrum is corrected for that. If p, d or f levels of Pu form a band edge, spin–orbit coupling mixes them, which can brighten a weak or forbidden transition, though not one that parity forbids, and can shrink the spread between polarisations. r²SCAN+rVV10 misplaces the f levels of Pu, so the transitions from or to them are unreliable.", "The remaining notes are on the crystal's structure and ground state.", "The crystal's relaxation moved far from the starting structure.", "The crystal's relaxation began in space group P2/m with 12 atoms in the primitive cell, and ended within 0.03 Å of the higher symmetry of space group Pmmm.", "The ground state's moments on plutonium are the spins alone, without the orbital moments that spin–orbit coupling brings. The real moments on plutonium, and their order, may be quite different, or they may vanish.", "The magnetic order is undecided, since the lowest states are too close to rank with confidence."]}, "run_times": {"this_property": ["HSE06 single point with band energies, 2 runs (12 atoms, 24 k-points, bands at 5 k-points, spin-polarised): 3.4 to 4.5 min each on 16 vCPUs (Intel Xeon).", "PBEsol+U single point, 2 runs (12 atoms, 8 k-points, spin-polarised): 30 to 31 s each on 4 vCPUs (Intel Xeon).", "PBEsol+U search for the lowest filling of the orbitals (12 atoms, 8 k-points, spin-polarised, light settings): 60 s on 4 vCPUs (Intel Xeon).", "r²SCAN+rVV10 single point with independent-particle optics, 2 runs (12 atoms, 120 k-points, spin-polarised): 71 s (1 k-point for the optics, 42 empty bands) and 9.7 min (85 empty bands, k·p interpolation between the k-points) on 16 vCPUs (Intel Xeon).", "Together these used 5.1 vCPU-hours."]}}